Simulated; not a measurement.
{"formula": "Gd2RuAl3", "space_group": "P6_3/mmc", "property": "orbital make-up of the electronic states", "method": {"name": "r²SCAN, with Löwdin's projections of the states", "program": "our DFT code", "known_error": "In our tests on 61 crystals, our DFT code and VASP agreed within 0.05 eV on a centre and 1 point on a share nine times in ten, but another choice of orbitals often changes a share by 10 to 60% of itself, and typically moves a centre by 0.1 eV, or by 0.3 for an early metal's d and 0.7 for a metal's p."}, "notes": ["Our DFT code projects the states on free atoms' orbitals, made orthogonal by Löwdin's method, and our own script averages over energy, so counts and shares are approximate.", "A shell's centre is the mean energy of the middle 80% of its filled states, over all its element's atoms, and its marks are the means around their 10% and 90% points. Its count includes its share of the bonds, so a formally empty shell has one too.", "r²SCAN puts Gd's filled 4f states about 3 eV too high, and its empty ones too low.", "Energies are from the Fermi level, and states are counted down to −12 eV, or −17 for Gd 5d and Al 3p. A shell may have gaps between its marks, so its centre is a mean and needn't be a level. Weight in a distant band can pull a mark far out, and the centre too.", "Densities of states are of both spins, and are converged to about 5%, except beside narrow peaks and in dips. Those at the Fermi level are averaged over about 0.1 eV, so beside a steep edge they take in its tail.", "The rest of the states lies in shells that aren't named, such as most elements' outer s, or in no orbital, as between the atoms. Most metals' empty p shells aren't projected on, so their neighbours' counts and shares take in part of that weight.", "The d shell of Gd is wide enough to take in part of the neighbours' states, so its weight in the filled states and at the Fermi level can be too high.", "These states are calculated without spin–orbit coupling, which would split Gd 4f.", "The remaining notes are on the crystal's structure and ground state.", "r²SCAN can choose the wrong magnetic order in a metal."], "caution": "The crystal's structure or ground state is in some doubt; see the notes after the results.", "structure": {"cell": {"a": 5.531, "c": 8.819}, "sites": [["Gd", "4f", "1/3", "2/3", 0.053], ["Ru", "2a", 0, 0, 0], ["Al", "6h", 0.8393, 0.6786, 0.25]], "relaxed_in": "r²SCAN", "starting_structure": "a calculated one from the Alexandria database"}, "values": {"filled_shells": {"Gd 5d": {"electrons_per_atom": 2.2, "centre_eV": -2.04, "lower_mark_eV": -5.3, "upper_mark_eV": -0.3}, "Gd 4f": {"electrons_per_atom": 7.0, "centre_eV": -5.03, "lower_mark_eV": -5.1, "upper_mark_eV": -5.0}, "Ru 4d": {"electrons_per_atom": 7.4, "centre_eV": -1.95, "lower_mark_eV": -3.6, "upper_mark_eV": -0.8}, "Al 3p": {"electrons_per_atom": 2.2, "centre_eV": -2.74, "lower_mark_eV": -6.3, "upper_mark_eV": -0.6}}, "states_at_the_fermi_level_per_eV_per_atom": 0.53, "mean_states_per_eV_per_atom_in_ranges_from_the_fermi_level": {"−1.5 to 0 eV": 0.7, "−0.3 to 0 eV": 0.63, "0 to 0.3 eV": 0.38, "0 to 1.5 eV": 0.61}, "shares_at_the_fermi_level_percent": {"Gd 5d": 47, "Al 3p": 27, "Ru 4d": 14, "Gd 4f": 2, "the rest": 10}, "states_at_the_fermi_level_per_eV_per_atom_of_its_element": {"Gd 5d": 0.75, "Gd 4f": 0.036, "Ru 4d": 0.45, "Al 3p": 0.28}}, "ground_state": {"method": "r²SCAN", "program": "our DFT code", "energy_above_hull_meV_per_atom": 0, "magnetic_order": "ferromagnetic", "kind_of_order_is_decided_in_this_method": false}, "notes_on_the_results": {"notes": ["Within 1.5 eV of the Fermi level the density of states, per eV and atom and averaged over about 0.1 eV, is highest (0.96) at the lower end of that range. Within 1.5 eV of the Fermi level it is lowest (0.29) at +0.30 eV.", "The remaining notes are on the crystal's structure and ground state.", "The magnetic order is undecided, since the lowest states are too close to rank with confidence."]}, "run_times": {"this_property": ["Our DFT code, r²SCAN single point with density of states (12 atoms, 256 k-points, 1,568-point k-mesh for the density of states, spin-polarised): 44 s on 16 vCPUs (Intel Xeon)."]}}